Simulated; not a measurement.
{"formula": "Ba2SiTe2S2", "space_group": "P2_1/m", "property": "band gap under pressure", "method": {"name": "r²SCAN+rVV10, from cells of slightly less and more volume with the shape and atoms relaxed, at 0 K", "program": "dft", "known_error": "In our tests of r²SCAN on nine mostly stiff crystals without moments, the gap's dE/d ln V was on average 1.0 eV from the measured one and its dE/dP 7 meV per GPa, though a soft crystal's error per GPa can be many times that."}, "notes": ["The slopes leave out spin–orbit coupling, which can change them.", "The remaining notes are on the crystal's structure and ground state.", "The gap in r²SCAN+rVV10 is typically 20 to 30% too narrow, by our tests.", "With spin–orbit coupling a gap in r²SCAN+rVV10 is usually too narrow, so it needn't be nearer the real one than the gap without."], "caution": "Some of these results are doubtful; see the notes after them.", "structure": {"cell": {"a": 7.223, "b": 6.99, "c": 9.173, "beta": 108.55}, "sites": [["Ba", "2e", 0.2069, 0.25, 0.0474], ["Ba", "2e", 0.2251, 0.25, 0.5578], ["Si", "2e", 0.7971, 0.25, 0.2035], ["Te", "2e", 0.6079, 0.25, 0.3906], ["Te", "2e", 0.6268, 0.25, 0.9188], ["S", "4f", 0.0148, 0.5082, 0.7459]], "relaxed_in": "r²SCAN+rVV10", "starting_structure": "a calculated one from the Open Quantum Materials Database"}, "values": {"gap_slope_with_pressure_meV_per_GPa": -107, "gap_slope_with_log_volume_eV": 3.45, "least_direct_gap_slope_with_log_volume_eV": null, "hydrostatic_bulk_modulus_GPa": 32.3}, "ground_state": {"method": "r²SCAN+rVV10", "program": "dft", "energy_above_hull_meV_per_atom": 0, "band_gap_eV": 1.85, "band_gap_with_spin_orbit_eV": 1.74, "magnetic_order": "none"}, "notes_on_the_results": {"notes": ["With 2% less and more volume (steps of 0.02 in ln V), and the shape and atoms relaxed, the pressure changes by +0.68 and −0.61 GPa, which is a bulk modulus of 32.3 GPa. Each 1% of volume changes a by 0.41%, b by 0.29% and c by 0.28%, and the angles too.", "The r²SCAN+rVV10 gap changes by −70 meV when squeezed and by +68 meV when stretched, so dE/d ln V is 3.45 eV and dE/dP is −106.9 meV per GPa.", "The least direct gap changes by −52 meV when squeezed and by +21 meV when stretched. Those make no single slope. The squeezed side alone gives a dE/d ln V of 2.59 eV and the stretched side 1.07, and neither counts as a result."]}, "run_times": {"this_property": ["r²SCAN+rVV10 relaxation in a fixed cell, 7 runs (14 atoms, 100 k-points): from 17 s (3 steps) to 36 s (5 steps) on 16 vCPUs (AMD EPYC), summing to 3.1 min.", "r²SCAN+rVV10 single point with band energies, 3 runs (14 atoms, 24 k-points, bands at 37 k-points): 11 s each on 16 vCPUs (AMD EPYC), summing to 33 s.", "Together these used 58 vCPU-minutes."]}}